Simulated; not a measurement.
{"formula": "Mg3MoN4", "space_group": "Pmn2_1", "property": "effective masses", "method": {"name": "r²SCAN without spin–orbit coupling or phonons, as the bare bands' conductivity masses, averaged over each edge's carriers at 300 K", "program": "The DFT code and BoltzTraP2 26.3.1", "known_error": "We have no test on bands as narrow as its electrons', whose masses depend strongly on the functional, and whose real carriers often hop as small polarons, while in our tests the holes' masses of nine semiconductors were 13% off HSE06's."}, "notes": ["A carrier's mass is the harmonic mean over directions.", "The distance to the next band is the least at one k-point, among the states within 0.1 eV of the edge.", "Coordinates of k are in the reciprocal axes of the conventional cell.", "The remaining notes are on the crystal's structure and ground state.", "The gap in r²SCAN is typically 20 to 30% too narrow, by our tests."], "caution": "The crystal's structure or ground state is in some doubt; see the notes after the results.", "structure": {"cell": {"a": 6.727, "b": 5.816, "c": 5.227}, "sites": [["Mg", "2a", 0, 0.1612, 0], ["Mg", "4b", 0.2476, 0.3309, 0.4993], ["Mo", "2a", 0, 0.8293, 0.4905], ["N", "2a", 0, 0.1351, 0.5967], ["N", "2a", 0, 0.8266, 0.1379], ["N", "4b", 0.2306, 0.6774, 0.5974]], "relaxed_in": "r²SCAN", "starting_structure": "a calculated one from the Materials Project"}, "values": {"electron_mass_mₑ": 3.5, "electron_masses_by_direction_mₑ": {"along a": 2.4, "along c": 2.8, "along b": 12}, "electron_density_of_states_mass_mₑ": 8.7, "effective_density_of_conduction_states_at_300_K_per_cm3": 6.4e+20, "conduction_bottom_at": "zone-boundary point k = (0.5, 0, 0.5)", "distance_to_the_next_conduction_band_eV": 0.0, "hole_mass_mₑ": 2.3, "hole_masses_by_direction_mₑ": {"along c": 1.7, "along a": 2.6, "along b": 3.0}, "hole_density_of_states_mass_mₑ": 4.3, "effective_density_of_valence_states_at_300_K_per_cm3": 2.2e+20, "valence_top_at": "near k = (0, 0, 0.38)", "distance_to_the_next_valence_band_eV": 0.0}, "ground_state": {"method": "r²SCAN", "program": "dft", "energy_above_hull_meV_per_atom": 0, "magnetic_order": "none"}, "notes_on_the_results": {"notes": ["Two bands meet at the conduction bottom.", "The remaining notes are on the crystal's structure and ground state.", "Learned potentials relaxed some other structures of this formula and put them higher, and DFT didn't calculate them, so one may still be lower."]}, "run_times": {"this_property": ["r²SCAN single point with band energies, 2 runs (16 atoms, 48 k-points): 6 s (bands at 1 k-point) and 20 s (bands at 56 k-points) on 4 vCPUs (AMD EPYC).", "r²SCAN single point with band energies, 5 runs (16 atoms, 48 k-points): from 9 s (bands at 143 k-points) to 43 s (bands at 320 k-points) on 16 vCPUs, summing to 1.9 min.", "BoltzTraP2, band interpolation and Boltzmann transport (16 atoms, 10 bands, 681 irreducible k-points): 39 s on 4 vCPUs (AMD EPYC).", "Together these used 34 vCPU-minutes."]}}